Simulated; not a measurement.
{"formula": "Tl2CdGeSe4", "space_group": "I-42m", "property": "effective masses", "method": {"name": "r²SCAN+rVV10 without spin–orbit coupling or phonons, as the bare bands' conductivity masses, averaged over each edge's carriers at 300 K", "program": "The DFT code and BoltzTraP2 26.3.1", "known_error": "Without spin–orbit coupling, masses in compounds of Tl, Pb, Bi, Po or At can be far off, and in our tests on two lead chalcogenides were about four times the measured ones or more."}, "notes": ["A carrier's mass is the harmonic mean over directions.", "The distance to the next band is the least at one k-point, among the states within 0.1 eV of the edge.", "Spin–orbit coupling on its heavy atoms can change the masses markedly.", "Coordinates of k are in the reciprocal axes of the conventional cell.", "The remaining notes are on the crystal's structure and ground state.", "Without spin–orbit coupling, a narrow gap in r²SCAN+rVV10 of a compound of Sb, Te, Hg or Tl can be too wide as well as too narrow.", "With spin–orbit coupling a gap in r²SCAN+rVV10 is usually too narrow, so it needn't be nearer the real one than the gap without."], "values": {"electron_mass_mₑ": 0.56, "electron_masses_by_direction_mₑ": {"in the ab plane": 0.52, "along c": 0.67}, "electron_density_of_states_mass_mₑ": 0.55, "effective_density_of_conduction_states_at_300_K_per_cm3": 1e+19, "conduction_bottom_at": "zone-boundary point k = (1, 0, 0)", "distance_to_the_next_conduction_band_eV": 0.86, "hole_mass_mₑ": 0.58, "hole_masses_by_direction_mₑ": {"in the ab plane": 0.41, "along c": 2.9}, "hole_density_of_states_mass_mₑ": 0.8, "effective_density_of_valence_states_at_300_K_per_cm3": 1.8e+19, "valence_top_at": "zone-boundary point k = (1, 0, 0)", "distance_to_the_next_valence_band_eV": 0.81}, "structure": {"cell": {"a": 7.993, "c": 6.744}, "sites": [["Tl", "4c", 0, 0.5, 0], ["Cd", "2a", 0, 0, 0], ["Ge", "2b", 0, 0, 0.5], ["Se", "8i", 0.1664, 0.1664, 0.283]], "relaxed_in": "r²SCAN+rVV10", "starting_structure": "a calculated one, made by putting other elements into a structure from the Materials Project or the Crystallography Open Database and relaxing it with the learned potential PET-OMat"}, "ground_state": {"method": "r²SCAN+rVV10", "program": "dft", "energy_above_hull_meV_per_atom": 0, "magnetic_order": "none"}, "run_times": {"this_property": ["r²SCAN+rVV10 single point with band energies, 2 runs (8 atoms, 5×5×5 k-mesh): 16 s (bands at 36 k-points) and 34 s (bands at 46 k-points) on 4 vCPUs (Intel Xeon).", "r²SCAN+rVV10 single point with band energies, 4 runs (8 atoms, 5×5×5 k-mesh): from 11 s (bands at 92 k-points) to 28 s (bands at 320 k-points) on 16 vCPUs (Intel Xeon), summing to 78 s.", "BoltzTraP2, band interpolation and Boltzmann transport (8 atoms, 2 bands, 278 irreducible k-points): 7 s on 4 vCPUs (AMD EPYC).", "Together these used 25 vCPU-minutes."]}}